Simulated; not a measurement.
{"formula": "CaPd2Sn", "space_group": "Pmmn", "property": "Bader charges", "method": {"name": "r²SCAN, with Bader's analysis of the density", "program": "our DFT code", "known_error": "In our tests on over 100 crystals, our DFT code's and VASP's mean charges of an element differed by 0.01 e in the median, and by about 0.3 e at most, in perchlorates, where our DFT code's match a calculation with all the electrons."}, "notes": ["A Bader charge is not an oxidation state: in a salt it's usually smaller, and in an alloy it also counts how the atoms share the space.", "Our own script averages the atoms' charges, and gives any maximum of the density on a bond between two like atoms of a non-metal or metalloid to those atoms.", "Electrons between the atoms, as in an electride, count as an atom's unless the density has a maximum there.", "The values leave out spin–orbit coupling."], "caution": "The crystal's structure or ground state is in some doubt; see the notes after the results.", "values": {"mean_charges_e": {"Ca": 1.43, "Pd": -0.78, "Sn": 0.13}, "mean_basin_volumes_Å3": {"Ca": 14.0, "Pd": 23.3, "Sn": 24.5}}, "structure": {"origin_choice": 2, "cell": {"a": 4.609, "b": 6.882, "c": 5.361}, "sites": [["Ca", "2a", 0.25, 0.25, 0.1689], ["Pd", "4e", 0.25, 0.044, 0.6506], ["Sn", "2b", 0.25, 0.75, 0.3115]], "relaxed_in": "r²SCAN", "starting_structure": "a calculated one from the Alexandria database"}, "ground_state": {"method": "r²SCAN", "program": "our DFT code", "energy_above_hull_meV_per_atom": 21, "magnetic_order": "none"}, "notes_on_the_results": {"notes": ["The remaining notes are on the crystal's structure and ground state.", "The crystal lies 21 meV per atom above another structure of this formula, one built by analogy with a form of EuPd₂Ge, in space group Pna2_1."]}, "run_times": {"this_property": ["Our DFT code, r²SCAN single point with Bader charges (8 atoms, 540 k-points): 50 s on 4 vCPUs (Intel Xeon)."]}}